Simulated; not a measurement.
{"formula": "Ta2Fe", "space_group": "I4/mmm", "property": "Bader charges", "method": {"name": "r²SCAN, with Bader's analysis of the density", "program": "our DFT code", "known_error": "In our tests on over 100 crystals, our DFT code's and VASP's mean charges of an element differed by 0.01 e in the median, and by about 0.3 e at most, in perchlorates, where our DFT code's match a calculation with all the electrons."}, "notes": ["A Bader charge is not an oxidation state: in a salt it's usually smaller, and in an alloy it also counts how the atoms share the space.", "Our own script averages the atoms' charges, and gives any maximum of the density on a bond between two like atoms of a non-metal or metalloid to those atoms.", "Electrons between the atoms, as in an electride, count as an atom's unless the density has a maximum there.", "The values leave out spin–orbit coupling.", "The remaining notes are on the crystal's structure and ground state.", "r²SCAN puts the magnetic metals Cr, Fe and Co too low in energy beside many of their compounds, so one that has been made can seem unstable, most of all where that element is among its competing phases.", "r²SCAN can give a metal moments that are too large, or that the real one lacks, and can choose the wrong order."], "structure": {"cell": {"a": 3.098, "c": 9.851}, "sites": [["Ta", "4e", 0, 0, 0.3446], ["Fe", "2a", 0, 0, 0]], "relaxed_in": "r²SCAN", "starting_structure": "a calculated one from the Alexandria database"}, "values": {"mean_charges_e": {"Ta": 0.39, "Fe": -0.77}, "mean_basin_volumes_Å3": {"Ta": 16.5, "Fe": 14.4}}, "ground_state": {"method": "r²SCAN", "program": "our DFT code", "energy_above_hull_meV_per_atom": 24, "magnetic_order": "ferromagnetic"}, "run_times": {"this_property": ["Our DFT code, r²SCAN single point with Bader charges (3 atoms, 4,608 k-points, spin-polarised): 54 s on 4 vCPUs (AMD EPYC)."]}}